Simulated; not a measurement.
{"formula": "Ni3Rh2", "space_group": "R-3m", "property": "relaxed structure and formation energy", "method": {"name": "r²SCAN", "program": "dft", "known_error": "On magnetic metals in our tests, it missed measured formation enthalpies by 0.08 eV per atom and volumes by 2% on average. Its competing phases and elements may have used any of our builds. Put on one zero, their energies agreed within 0.13 meV per atom in nine of ten, but about one magnetic run in fifty ended in another state."}, "notes": ["A learned potential took the relaxation's first steps, and DFT finished it. No distortion of lower symmetry was looked for, except any that an order of spins or orbitals brings, so the crystal may be unstable against one.", "The hull is built from a list of measured and predicted phases of these elements, in the same method. Most of those were relaxed by a learned potential and then loosely by DFT, which in a few left the potential's cell as it was.", "In our tests the cohesive energies of 22 transition metals missed by 0.4 eV per atom on average, and a compound carries its elements' errors in proportion.", "The states at the Fermi level are averaged over about 0.1 eV.", "A label such as Ni1 counts that element's sites, in the structure's order.", "The formation energy is relative to ferromagnetic fcc Ni and fcc Rh.", "r²SCAN can give a metal moments that are too large, or that the real one lacks, and can choose the wrong order."], "values": {"formation_energy_eV_per_atom": 0.042, "energy_above_hull_meV_per_atom": 43, "cohesive_energy_eV_per_atom": 4.93, "band_gap_eV": 0.0, "states_at_fermi_level_per_eV_per_atom": 0.95, "unenhanced_sommerfeld_coefficient_mJ_per_K2_per_mol_of_atoms": 2.24, "density_g_per_cm3": 10.44, "volume_Å3_per_atom": 12.15, "magnetic_order": "ferromagnetic", "kind_of_order_is_decided_in_this_method": true, "net_moment_μB_per_formula_unit": 3.87, "dimensions_of_bonding": 3, "is_polar": false, "nearest_neighbours_Å": {"Ni–Ni": 2.46, "Ni–Rh": 2.58}, "neighbours": {"Ni1": "6 Rh at 2.59 Å and 6 Ni at 2.60 Å [cuboctahedron]", "Ni2": "9 Ni (3 at 2.46 and 6 at 2.60 Å) and 3 Rh at 2.58 Å [cuboctahedron]", "Rh": "6 Ni (3 at 2.58 and 3 at 2.59 Å) and 6 Rh at 2.60 Å [cuboctahedron]"}, "lowest_mixture_of_other_formulas": [{"formula": "Ni4Rh", "space_group": "I4/m", "share_of_atoms": 0.75, "formation_energy_eV_per_atom": -0.002, "structure_is_from": "Alexandria"}, {"formula": "Rh", "share_of_atoms": 0.25}], "energy_above_that_mixture_meV_per_atom": 43}, "structure": {"cell": {"a": 2.603, "c": 31.073}, "sites": [["Ni", "3a", 0, 0, 0], ["Ni", "6c", 0, 0, 0.198], ["Rh", "6c", 0, 0, 0.401]], "relaxed_in": "r²SCAN", "before_relaxation": {"source": "a calculated one from the Alexandria database", "space_group": "R-3m", "cell": {"a": 2.633, "c": 31.377}, "sites": [["Ni", "3a", 0, 0, 0], ["Ni", "6c", 0, 0, 0.1981], ["Rh", "6c", 0, 0, 0.4011]]}}, "notes_on_the_results": {"notes": ["Another structure of this formula, one from Alexandria in space group Immm, lies 25 meV per atom below the crystal. That structure has a formation energy of 0.016 eV per atom and 12.1 Å³ per atom, and is listed with 5 atoms in its primitive cell. On its own mesh of k-points, that structure's gap is zero in r²SCAN."]}, "run_times": {"relaxation_and_ground_state": ["The learned potential PET-OMat, first guess at the structure, which DFT may not use (5 atoms): 9 s on 4 vCPUs (AMD EPYC).", "r²SCAN single point, 17 runs: from 4 s (5 atoms, 169 k-points, spin-polarised) to 16 s (5 atoms, 1,600 k-points, spin-polarised) on 4 vCPUs (AMD EPYC), summing to 2.4 min.", "r²SCAN single point, 11 runs (spin-polarised): from 7 s (10 atoms, 722 k-points) to 40 s (10 atoms, 484 k-points, light settings) on 16 vCPUs, summing to 3.3 min.", "r²SCAN relaxation, 6 runs (spin-polarised): from 5 s (5 atoms, 675 k-points, 5 steps) to 22 s (10 atoms, 360 k-points, 5 steps) on 16 vCPUs, summing to 84 s.", "r²SCAN single point with band energies (5 atoms, 1,600 k-points, bands at 438 k-points, spin-polarised): 22 s on 16 vCPUs (Intel Xeon).", "Together these used 92 vCPU-minutes."]}}